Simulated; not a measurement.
{"material": "P-31c Ti₆O(10-10) on P4₂/mnm IrO₂(101)", "family": "joints between two conductors", "design": {"substrate": "IrO2", "film": "Ti6O", "fit": 1}, "method": "One abrupt interface between two stoichiometric slabs in vacuum, at 0 K, with the film strained to the substrate. Indices are on the axes of each space group's standard setting. Each crystal was relaxed beforehand in r²SCAN+rVV10 in VASP. The learned potential PET-MAD ranked its faces and endings, and with D3 chose the arrangement, and but for magnetic metals and some other magnets set the film's thinning and inner displacements and each slab's far face, which DFT holds as they are. r²SCAN+rVV10 in our DFT code (PAW, 480 eV, dipole correction) relaxed up to 6 Å on each side of the interface, and the same atoms of each slab alone, for up to three pairs of endings. The values are those of the pair with the highest work of separation less the cost of its two cuts, which is the potential's less what the bare slabs gain in DFT.", "check_against_measurements": {"summary": "The works were compared with published values for 30 pairs. The 6 pairs of solid elements, whose values rest on estimated surface energies, were 0.27 J/m² off (root mean square), but the 24 of a metal on a carbide, nitride or boride, mostly measured as liquid drops and then raised by 28% (the median by which the solid metals' calculated surface energies exceed their liquids' measured surface tensions), were 1.3 J/m² too high on average, and their differences hardly beat predicting none (1.15 against 1.26 J/m²). The work functions of 41 faces, nearly all of elements, were 0.31 eV off, and 0.11 eV too low on average. Works between other compounds, and the distance, are unchecked. About a fifth of the library was added after this comparison: most of its magnets, ordered alloys and semimetals, every crystal of over 24 atoms, and those with Pr, Nd or a noble gas.", "properties": {"work of separation": {"bar": "missed, with an error in a change of 1.18 J/m², against a bar of 0.45 and 1.44 for predicting no change", "least_change_taken_as_resolved": "1.45 J/m²"}, "contact potential": {"bar": "missed, with an error in a change of 0.41 eV, against a bar of 0.30 and 0.82 for predicting no change", "least_change_taken_as_resolved": "0.45 eV"}}}, "warnings": ["Nothing tests how far the two crystals would react in time, or whether this interface could be grown. Other faces, endings or oxygen contents can give very different values."], "caution": "Some of these results are doubtful; see the notes after them.", "substrate": {"formula": "IrO2", "space_group": "P4_2/mnm", "lattice_lengths_A": [4.47, 4.47, 3.159], "face": "(101)", "cells_in_the_ending": 1, "outer_planes_before_relaxing": "O₂, Ir₂ at 0.8 Å, O₂ at 1.6 Å, O₂ at 2.6 Å", "on_the_relaxed_bare_face": "each element's outermost atom lies at a depth of 0.0 Å for O and 0.8 Å for Ir", "bare_work_function_eV": 5.37}, "film": {"formula": "Ti6O", "space_group": "P-31c", "lattice_lengths_A": [5.097, 5.097, 9.437], "face": "(10-10)", "cells_in_the_ending": 1, "outer_planes_before_relaxing": "Ti₄O, Ti₄O at 1.5 Å, Ti₄ at 2.9 Å", "on_the_relaxed_bare_face": "each element's outermost atom lies at a depth of 0.0 Å for O and 0.0 Å for Ti", "note": "The lattice lengths are the unstrained crystal's, and the bare levels the strained film's.", "bare_work_function_eV": 3.24}, "fit": "2 cells of Ti₆O(10-10) on 4 of IrO₂(101), with [1-21-3] along [1-2-1], in 97.9 Å² and 204 atoms; the film is strained by +4.1% and −2.3% in the plane and −0.9% along its normal", "values": {"work_of_separation_J_per_m2": 6.55, "shortest_distance_across_A": 1.89, "contact_potential_eV": -2.12}, "standard_errors": {"work_of_separation_J_per_m2": 0.03, "contact_potential_eV": 0.03, "shortest_distance_across_A": 0.01}, "definitions": {"work_of_separation_J_per_m2": "The energy to part the interface into two relaxed slabs, with the film still strained.", "shortest_distance_across_A": "The shortest distance between an atom of the substrate and one of the film.", "contact_potential_eV": "The film's work function less the substrate's, on the bare faces that join.", "standard_errors": "Rough allowances for tied endings, a field in a slab, charge in r²SCAN's bands or a semimetal's gap on the k-mesh. They aren't statistical, and leave out the method's own error."}, "search": ["the learned potential PET-MAD, with D3's dispersion, relaxed 32 placings of 3 pairs of endings, and has a work of separation of 6.51 J/m² for this one", "IrO₂ ends, before relaxing and in one cell of its face, in O₂, Ir₂ at 0.8 Å, O₂ at 1.6 Å, O₂ at 2.6 Å", "Ti₆O ends, before relaxing and in one cell of its face, in Ti₄O, Ti₄O at 1.5 Å, Ti₄ at 2.9 Å"], "other_endings": ["in the same DFT with Ti₆O ending in Ti₄, Ti₄O at 1.5 Å, Ti₄O at 3.0 Å, which ranks 0.04 J/m² behind: contact potential −2.07 eV and work of separation 6.50 J/m², with a bare work function of 3.30 eV for Ti₆O and Ti–O nearest across (its joined cell's furthest atom, of Ti, moved 2.01 Å; less sure, for a rearranged joined cell and the start of a reaction or of mixing)", "in the same DFT with Ti₆O ending in Ti₂, Ti₄O at 1.5 Å, Ti₄O at 3.0 Å (the cut goes through a plane of Ti₄, and leaves it partly filled, with Ti₂), which ranks 0.71 J/m² behind: contact potential −2.05 eV and work of separation 5.98 J/m², with a bare work function of 3.32 eV for Ti₆O and Ti–O nearest across (its joined cell's furthest atom, of Ti, moved 1.58 Å; less sure, for a rearranged joined cell)", "another pair of endings ties with the first, in this ranking or in the potential's alone, so its values could have come first"], "bonding": "shortest distance across 1.89 Å (Ti–O, the film's atom first); contacts within 1.17 times their covalent radii and 0.7 Å of both atoms' shortest: Ti–O 32.7 per nm² at 1.89–2.57 Å, Ti–Ir 15.3 per nm² at 2.23–2.67 Å", "structure": {"cell_A": [[8.94, 5.474, 0.0], [-8.94, 5.474, 0.0], [0.0, 0.0, 38.4]], "symbols": "O O Ir Ir O O O O Ir Ir O O O O Ir Ir O O O O Ir Ir O O O O Ir Ir O O O O Ir Ir O O O O Ir Ir O O O O Ir Ir O O O O Ir Ir O O O O Ir Ir O O O O Ir Ir O O O O Ir Ir O O O O Ir Ir O O O O Ir Ir O O O O Ir Ir O O O O Ir Ir O O O O Ir Ir O O O O Ir Ir O O O O Ir Ir O O O O Ir Ir O O Ti Ti Ti Ti Ti Ti O Ti Ti Ti Ti O Ti Ti Ti Ti Ti Ti Ti Ti O Ti Ti Ti Ti O Ti Ti Ti Ti Ti Ti Ti Ti O Ti Ti Ti Ti O Ti Ti Ti Ti Ti Ti Ti Ti O Ti Ti Ti Ti O Ti Ti Ti Ti Ti Ti Ti Ti O Ti Ti Ti Ti O Ti Ti Ti Ti Ti Ti Ti Ti O Ti Ti Ti Ti O Ti Ti", "substrate_atoms": 120, "positions_from_the_learned_potential_A": [[-3.1, 6.17, 6.92], [5.33, 3.43, 6.92], [-4.36, 7.36, 7.72], [6.59, 4.62, 7.72], [-1.37, 8.46, 8.49], [-0.87, 5.72, 8.49], [5.88, 4.37, 9.52], [-3.64, 7.1, 9.52], [4.45, 5.47, 10.28], [-2.22, 8.21, 10.28], [-1.39, 6.59, 11.08], [-0.85, 9.33, 11.08], [-3.09, 7.99, 12.08], [5.32, 5.26, 12.08], [4.47, 3.65, 12.87], [-2.24, 6.38, 12.87], [7.53, 4.74, 13.66], [-0.82, 7.48, 13.66], [-3.11, 6.2, 14.67], [5.29, 3.43, 14.7], [-4.54, 7.3, 15.49], [6.69, 4.58, 15.44], [-1.48, 8.41, 16.21], [-0.82, 5.66, 16.22], [5.94, 4.55, 17.45], [-3.88, 7.1, 17.48], [-4.46, 5.22, 18.16], [-2.41, 8.26, 18.17], [-1.73, 6.43, 18.99], [-0.86, 9.45, 18.85], [-7.57, 6.17, 6.92], [0.86, 3.43, 6.92], [0.11, 1.89, 7.72], [2.12, 4.62, 7.72], [3.1, 2.98, 8.49], [-5.34, 5.72, 8.49], [1.41, 4.37, 9.52], [0.83, 1.63, 9.52], [-0.02, 5.47, 10.28], [2.25, 2.74, 10.28], [-5.86, 6.59, 11.08], [3.62, 3.85, 11.08], [1.38, 2.52, 12.08], [0.85, 5.26, 12.08], [-0.0, 3.65, 12.87], [-6.71, 6.38, 12.87], [3.09, 4.77, 13.7], [-5.32, 7.51, 13.67], [-7.59, 6.13, 14.61], [0.92, 3.44, 14.67], [0.03, 1.84, 15.38], [2.3, 4.58, 15.53], [3.15, 3.0, 16.3], [-5.36, 5.66, 16.19], [1.53, 4.36, 17.58], [0.96, 1.57, 17.14], [-8.83, 5.51, 17.97], [2.14, 2.52, 18.39], [-6.07, 6.17, 19.12], [3.5, 3.13, 19.93], [1.37, 6.17, 6.92], [0.86, 8.9, 6.92], [0.11, 7.36, 7.72], [-6.82, 4.62, 7.72], [3.1, 8.46, 8.49], [3.6, 5.72, 8.49], [1.41, 9.84, 9.52], [0.83, 7.1, 9.52], [8.92, 5.47, 10.28], [2.25, 8.21, 10.28], [3.08, 6.59, 11.08], [-5.32, 3.85, 11.08], [1.38, 7.99, 12.08], [-8.09, 5.26, 12.08], [-0.0, 9.12, 12.87], [2.24, 6.38, 12.87], [-5.85, 4.76, 13.67], [3.63, 7.49, 13.69], [1.41, 6.2, 14.73], [0.82, 8.91, 14.67], [-0.07, 7.29, 15.49], [-6.71, 4.54, 15.42], [3.15, 8.49, 16.23], [3.67, 5.77, 16.34], [1.26, 9.7, 17.13], [0.38, 7.21, 17.54], [-0.12, 5.32, 18.26], [1.97, 8.14, 18.01], [2.79, 6.56, 18.84], [-5.39, 3.58, 18.91], [5.84, 6.17, 6.92], [-3.61, 3.43, 6.92], [4.58, 7.36, 7.72], [-2.35, 4.62, 7.72], [-1.37, 2.98, 8.49], [8.07, 5.72, 8.49], [-3.06, 4.37, 9.52], [5.3, 7.1, 9.52], [-4.49, 5.47, 10.28], [-2.22, 2.74, 10.28], [-1.39, 1.12, 11.08], [-0.85, 3.85, 11.08], [-3.09, 2.52, 12.08], [-3.62, 5.26, 12.08], [-4.47, 3.65, 12.87], [6.71, 6.38, 12.87], [-1.38, 4.77, 13.63], [-0.85, 2.03, 13.65], [5.87, 6.21, 14.68], [-3.58, 3.47, 14.63], [4.53, 7.36, 15.51], [-2.21, 4.61, 15.41], [-1.26, 3.03, 16.16], [8.05, 5.75, 16.1], [-2.88, 4.54, 17.27], [5.52, 7.45, 17.43], [4.39, 5.53, 18.28], [-1.66, 3.18, 18.05], [-0.75, 1.56, 19.08], [-1.98, 3.58, 20.02], [2.36, 7.98, 31.43], [-3.86, 3.58, 31.43], [2.97, 4.89, 31.48], [-0.01, 3.94, 31.48], [0.59, 6.38, 30.07], [2.37, 2.45, 30.06], [1.48, 4.42, 30.19], [4.66, 6.51, 30.08], [-6.16, 5.05, 30.07], [2.74, 5.07, 28.65], [0.22, 3.76, 28.64], [5.95, 7.15, 28.6], [2.39, 7.99, 28.62], [-3.9, 3.58, 28.62], [4.67, 6.5, 27.14], [-6.17, 5.08, 27.14], [0.54, 6.43, 27.2], [2.43, 2.41, 27.2], [2.81, 4.98, 25.72], [0.14, 3.87, 25.72], [-0.76, 5.79, 25.73], [2.44, 7.87, 25.74], [-3.94, 3.71, 25.73], [0.53, 6.43, 24.3], [2.41, 2.39, 24.34], [3.76, 8.51, 24.28], [4.66, 6.57, 24.41], [-6.13, 4.97, 24.04], [2.55, 7.58, 22.95], [-3.98, 3.64, 22.75], [2.69, 4.94, 22.87], [0.25, 3.65, 22.92], [0.53, 6.08, 21.54], [2.55, 2.41, 21.52], [1.45, 4.23, 21.26], [4.94, 6.18, 21.73], [-5.49, 4.9, 20.75], [2.38, 4.8, 19.42], [0.05, 3.37, 19.98], [6.04, 6.83, 20.33], [2.45, 7.83, 20.32], [-3.74, 2.73, 19.32], [6.83, 5.24, 31.43], [0.61, 0.84, 31.43], [-1.5, 7.63, 31.48], [-4.48, 6.67, 31.48], [5.06, 3.64, 30.07], [-2.1, 5.19, 30.06], [-2.99, 7.15, 30.19], [0.19, 9.25, 30.08], [-1.69, 2.31, 30.07], [-1.73, 7.81, 28.65], [-4.25, 6.5, 28.64], [1.48, 9.89, 28.6], [6.86, 5.25, 28.62], [0.57, 0.84, 28.62], [0.2, 9.23, 27.14], [-1.7, 2.34, 27.14], [5.01, 3.69, 27.2], [-2.04, 5.15, 27.2], [-1.66, 7.71, 25.72], [-4.33, 6.61, 25.72], [3.71, 3.05, 25.73], [6.91, 5.14, 25.74], [0.53, 0.97, 25.73], [4.95, 3.72, 24.07], [-1.97, 5.12, 24.07], [8.2, 5.75, 24.31], [0.14, 9.33, 24.46], [-1.67, 2.2, 24.32], [7.12, 4.96, 22.76], [0.56, 0.93, 22.9], [-1.59, 7.69, 22.61], [-4.21, 6.52, 22.63], [5.22, 3.63, 21.01], [-2.25, 5.36, 20.83], [-2.92, 7.25, 21.17], [0.72, 9.18, 22.0], [-1.77, 2.32, 21.6], [-0.42, 7.7, 19.6], [-4.2, 7.11, 19.55], [1.55, 9.71, 20.42], [6.71, 5.4, 19.21], [-7.96, 6.07, 20.0]], "relaxed_positions_A": [[-3.1, 6.17, 6.92], [5.33, 3.43, 6.92], [-4.36, 7.36, 7.72], [6.59, 4.62, 7.72], [-1.37, 8.46, 8.49], [-0.87, 5.72, 8.49], [5.88, 4.37, 9.52], [-3.64, 7.1, 9.52], [4.45, 5.47, 10.28], [-2.22, 8.21, 10.28], [-1.39, 6.59, 11.08], [-0.85, 9.33, 11.08], [-3.09, 7.99, 12.08], [5.32, 5.26, 12.08], [4.47, 3.65, 12.87], [-2.24, 6.38, 12.87], [7.5, 4.72, 13.65], [-0.87, 7.51, 13.64], [-3.12, 6.2, 14.66], [5.29, 3.45, 14.72], [-4.53, 7.31, 15.5], [6.71, 4.61, 15.48], [-1.4, 8.45, 16.32], [-0.88, 5.7, 16.15], [6.12, 4.92, 17.48], [-3.91, 7.12, 17.49], [-4.47, 5.2, 18.14], [-2.64, 8.37, 18.35], [-1.36, 5.91, 19.78], [-0.89, 9.31, 19.11], [-7.57, 6.17, 6.92], [0.86, 3.43, 6.92], [0.11, 1.89, 7.72], [2.12, 4.62, 7.72], [3.1, 2.98, 8.49], [-5.34, 5.72, 8.49], [1.41, 4.37, 9.52], [0.83, 1.63, 9.52], [-0.02, 5.47, 10.28], [2.25, 2.74, 10.28], [-5.86, 6.59, 11.08], [3.62, 3.85, 11.08], [1.38, 2.52, 12.08], [0.85, 5.26, 12.08], [0.0, 3.65, 12.87], [-6.71, 6.38, 12.87], [3.09, 4.78, 13.71], [-5.31, 7.51, 13.68], [-7.55, 6.14, 14.62], [0.92, 3.44, 14.66], [0.05, 1.83, 15.39], [2.31, 4.57, 15.55], [3.14, 2.98, 16.32], [-5.34, 5.65, 16.22], [1.67, 4.29, 17.7], [1.0, 1.5, 17.17], [-8.84, 5.43, 18.03], [2.14, 2.43, 18.46], [-6.1, 6.08, 19.14], [3.43, 3.03, 20.04], [1.37, 6.17, 6.92], [0.86, 8.9, 6.92], [0.11, 7.36, 7.72], [-6.82, 4.62, 7.72], [3.1, 8.46, 8.49], [3.6, 5.72, 8.49], [1.41, 9.84, 9.52], [0.83, 7.1, 9.52], [8.92, 5.47, 10.28], [2.25, 8.21, 10.28], [3.08, 6.59, 11.08], [-5.32, 3.85, 11.08], [1.38, 7.99, 12.08], [-8.09, 5.26, 12.08], [0.0, 9.12, 12.87], [2.24, 6.38, 12.87], [-5.84, 4.78, 13.65], [3.64, 7.48, 13.67], [1.39, 6.16, 14.68], [0.84, 8.88, 14.63], [-0.07, 7.27, 15.43], [-6.71, 4.53, 15.4], [3.15, 8.47, 16.2], [3.63, 5.78, 16.38], [1.22, 9.64, 17.09], [0.68, 6.96, 17.22], [0.06, 4.96, 18.65], [2.03, 8.1, 17.98], [2.99, 6.61, 19.22], [-5.51, 3.69, 18.96], [5.84, 6.17, 6.92], [-3.61, 3.43, 6.92], [4.58, 7.36, 7.72], [-2.35, 4.62, 7.72], [-1.37, 2.98, 8.49], [8.07, 5.72, 8.49], [-3.06, 4.37, 9.52], [5.3, 7.1, 9.52], [-4.49, 5.47, 10.28], [-2.22, 2.74, 10.28], [-1.39, 1.12, 11.08], [-0.85, 3.85, 11.08], [-3.09, 2.52, 12.08], [-3.62, 5.26, 12.08], [-4.47, 3.65, 12.87], [6.71, 6.38, 12.87], [-1.4, 4.76, 13.61], [-0.84, 2.04, 13.65], [5.86, 6.19, 14.67], [-3.6, 3.45, 14.64], [4.5, 7.34, 15.47], [-2.21, 4.62, 15.39], [-1.27, 3.03, 16.14], [8.09, 5.75, 16.1], [-2.79, 4.63, 17.3], [5.36, 7.54, 17.29], [4.53, 5.66, 18.38], [-1.72, 3.12, 18.01], [-0.92, 1.44, 19.05], [-2.23, 3.31, 20.0], [2.04, 7.93, 31.39], [-4.18, 3.53, 31.4], [2.64, 4.84, 31.44], [-0.33, 3.89, 31.44], [0.27, 6.33, 30.03], [2.05, 2.41, 30.02], [1.16, 4.37, 30.15], [4.33, 6.47, 30.04], [-6.48, 5.0, 30.03], [2.42, 5.03, 28.61], [-0.1, 3.71, 28.6], [5.62, 7.11, 28.56], [2.07, 7.94, 28.58], [-4.23, 3.53, 28.58], [4.35, 6.45, 27.1], [-6.5, 5.03, 27.1], [0.22, 6.38, 27.16], [2.1, 2.36, 27.16], [2.49, 4.93, 25.69], [-0.18, 3.82, 25.69], [-1.08, 5.74, 25.69], [2.12, 7.82, 25.7], [-4.27, 3.66, 25.7], [0.18, 6.43, 24.17], [2.06, 2.34, 24.31], [3.34, 8.52, 24.23], [4.25, 6.61, 24.18], [-6.44, 5.02, 24.26], [1.9, 8.19, 22.8], [-4.31, 3.63, 22.8], [2.37, 5.14, 22.74], [-0.08, 3.57, 22.88], [0.07, 5.89, 21.15], [2.32, 2.44, 21.59], [1.22, 4.15, 21.34], [4.13, 6.57, 21.21], [-5.58, 4.72, 20.73], [2.44, 4.76, 19.62], [-0.12, 3.01, 20.09], [5.96, 5.89, 21.13], [1.78, 7.75, 20.24], [-3.9, 2.68, 19.05], [6.51, 5.19, 31.39], [0.29, 0.79, 31.4], [-1.83, 7.58, 31.44], [-4.8, 6.63, 31.44], [4.74, 3.59, 30.03], [-2.42, 5.14, 30.02], [-3.31, 7.11, 30.15], [-0.14, 9.2, 30.04], [-2.01, 2.26, 30.03], [-2.05, 7.76, 28.61], [-4.57, 6.45, 28.6], [1.15, 9.84, 28.56], [6.54, 5.21, 28.58], [0.24, 0.8, 28.58], [-0.12, 9.19, 27.1], [-2.03, 2.29, 27.1], [4.69, 3.64, 27.16], [-2.37, 5.1, 27.16], [-1.98, 7.66, 25.69], [-4.65, 6.56, 25.69], [3.39, 3.01, 25.69], [6.59, 5.09, 25.7], [0.2, 0.92, 25.7], [4.6, 3.73, 24.1], [-2.29, 4.99, 24.12], [7.92, 5.69, 24.25], [-0.16, 9.26, 24.31], [-1.95, 2.1, 24.33], [6.71, 5.13, 22.75], [0.33, 0.81, 22.79], [-2.14, 7.79, 22.81], [-4.58, 6.44, 22.7], [5.05, 3.89, 20.92], [-2.71, 5.07, 20.98], [-3.28, 7.21, 21.33], [-0.53, 9.05, 21.14], [-2.3, 2.33, 21.7], [-0.54, 7.36, 18.64], [-4.23, 7.05, 19.61], [1.41, 9.53, 20.95], [6.79, 5.34, 19.35], [-7.89, 5.89, 20.0]], "largest_force_eV_per_A": 0.085}, "notes_on_the_results": {"warnings": ["The joined cell has rearranged, moving an atom of O in IrO₂ by 1.9 Å and an atom of Ti in Ti₆O by 2.0 Å, and another search could end elsewhere.", "The crystals have begun to react or mix, and the values include that. These atoms have lost at least half of their shortest bonds to their own crystal, and are bonded to the other: 3 O of IrO₂ (from Ir to Ti), 1 Ir of IrO₂ (from O to Ti) and 2 Ti of Ti₆O (from O to O)."]}, "run_times": ["structure search with the learned potential PET-MAD and D3 (204 atoms): 831 s on 16 vCPUs (AMD EPYC).", "r²SCAN+rVV10 relaxation of a slab in our DFT code, 8 runs (84 to 204 atoms): 85 to 1,819 s each on 16 vCPUs (AMD EPYC, Intel Xeon).", "r²SCAN+rVV10 single point of a slab in our DFT code, 3 runs (204 atoms): 267 to 375 s each on 60 vCPUs (AMD EPYC, Intel Xeon).", "r²SCAN+rVV10 single point of a slab in our DFT code, 4 runs (84 to 120 atoms): 89 to 341 s each on 16 vCPUs (AMD EPYC, Intel Xeon)."]}